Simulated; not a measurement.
{"material": "amorphous SiO₂/largely crystalline HfO₂ with an oxide layer of 50% Dy and 50% Ge", "family": "dipole layers between amorphous silica and largely crystalline hafnia", "design": {"dopant": "Ge", "codopant": "Dy", "share": 50}, "added_cations_1e14_per_cm2": {"Dy": 3.63, "Ge": 3.63}, "method": "Learned potentials made this structure. NEP89 quenched the two films, and PET-MAD relaxed them, and then, with every mass set to 25 u, melted the middle of the stack at 5000 K, held it at 3200 K for 4.5 ps, cooled it to 1400 K in 9 ps and then to 100 K, and relaxed it. r²SCAN in our DFT code at 500 eV (PAW, Γ point, dipole correction) then relaxed it for up to 12 steps, towards 0.12 eV/Å. Atoms tagged 0 stayed where the potentials put them, and those tagged 2 moved as one body. The undoped stacks' and crystalline oxides' values were calculated beforehand in our DFT code, with the same PAW files. A threshold shift is the vacuum step of a blank, which is the same stack with a layer of HfO₂, less this stack's. The learned potential is poor for open 4f shells, so it melted Y in place of Dy, and only the DFT relaxation tells the two apart. There Dy is trivalent, with its 4f electrons held in the core, so their levels are left out of the gap.", "check_against_measurements": "This method missed its check: for six elements, differences between mean shifts were 0.32 V off, where 0.25 was allowed and predicting no change gives 0.44. That supports a large change's direction, and not its size. The other quantities are unchecked. Measured with Dy alone, in other stacks: about −0.25 V from a 1 nm cap, of which an unknown share reached the interface (Van Elshocht et al., Journal of Vacuum Science and Technology B 27, 209, 2009). No measured shift was compared for Ge.", "limits": "There is no silicon channel, gate metal or fixed charge, and the layer was put at the interface by hand. The potentials have no explicit long-range electrostatics. PET-MAD's energies favour large dipoles more than r²SCAN's do, so it probably exaggerates differences between layers. The slab's free faces can set its gap. The melt's height is fixed by an assumed volume for each oxide, which the added thickness mostly repeats.", "note": "This is one small glass. Its step scatters from glass to glass by 0.6 to 1.2 V, depending on the layer, so only the mean of many is a prediction. A state's shares are as our DFT code divides it among the atoms, and another division would give other shares.", "caution": "Some of these results are doubtful; see the notes after them.", "zero_of_the_shifts": "The blank only adds HfO₂ to HfO₂, which should shift nothing, yet its vacuum step lies 0.26 ± 0.05 V from that of the stack with no layer, for an unknown cause. So the zero of these shifts is unsure by about that much, and those from the blank were mostly more negative than the measured ones. This layer's mean shift is negative from the blank and positive from the stack with no layer, so the calculation doesn't show which way it moves a threshold.", "threshold_shift_of_all_cells_V": {"mean": -0.188, "standard_error": 0.068, "cells": 127, "mean_from_the_stack_with_no_layer": 0.074}, "r2SCAN": {"vacuum_step_hafnia_less_silica_eV": -2.242, "slab_gap_eV": 4.004, "highest_filled_state_shares": {"O": 0.95, "Si": 0.0, "Hf": 0.04, "Dy": 0.0, "Ge": 0.0}, "lowest_empty_state_shares": {"O": 0.37, "Si": 0.0, "Hf": 0.63, "Dy": 0.0, "Ge": 0.0}, "threshold_shift_V": 1.152, "largest_force_left_eV_per_angstrom": 0.064, "dopants": {"Dy": {"effective_coordination_number": 4.94, "oxygen_bond_angstrom": 2.242, "share_of_its_oxygens_on_Si": 0.41, "share_of_its_oxygens_on_Hf": 0.59}, "Ge": {"effective_coordination_number": 4.0, "oxygen_bond_angstrom": 1.761, "share_of_its_oxygens_on_Si": 0.19, "share_of_its_oxygens_on_Hf": 0.75}}, "Si_O_Si_bridges": 39, "oxygens_on_one_Si": 18, "O_O_bonds": 0}, "structure_from_the_learned_potentials": {"cell_angstrom": [10.5, 10.5, 29.0], "elements": "O O O Si O O Si Si O O O O O O Si O O Si Si O O O Si O O Si Si Si Si O O O Si Si O O O O O O O O O Si O Si O O O O O O Si Si Si O Si O Si O Si O O Si O Si Si O O O O O O O Hf Hf O O O Hf O O O Hf O Hf Hf O O O O Hf O Hf O O Hf O Hf O Hf O O Hf O Hf O O O O O O Hf O O O O Hf Hf Hf O O O O O Hf O Hf O O O Hf Hf Hf O O Hf O Hf O O O O O O O Dy O O O Ge O Ge Ge O O Dy O Ge O O O Dy O O Dy", "tags": "0101010001001100011110011111000000101000011100110011001110000000111100112121111221111222211111112111122221221222211122112221111212112112212211211111111111111111111111", "positions_angstrom": [[1.491, 1.993, 8.751], [2.391, 4.132, 10.228], [9.067, 2.102, 5.246], [5.336, 10.115, 14.884], [9.126, 8.83, 7.403], [4.076, 9.165, 14.509], [10.117, 4.784, 8.127], [3.852, 3.66, 6.414], [1.049, 8.034, 7.47], [5.486, 0.123, 11.436], [8.272, 7.332, 5.403], [5.706, 0.946, 7.972], [7.268, 1.965, 9.888], [0.445, 10.124, 8.757], [5.2, 6.271, 7.029], [8.322, 10.027, 5.208], [3.523, 3.583, 7.975], [0.61, 0.937, 9.627], [5.09, 5.791, 14.997], [0.83, 2.93, 11.842], [9.816, 8.75, 12.395], [2.605, 4.09, 5.502], [10.39, 8.672, 8.406], [1.432, 0.526, 10.958], [8.881, 6.434, 11.962], [8.469, 1.94, 11.039], [6.306, 9.442, 10.664], [0.911, 4.308, 10.955], [1.323, 4.971, 5.877], [8.034, 4.657, 5.599], [4.728, 7.453, 6.023], [4.507, 6.543, 8.476], [7.152, 0.854, 8.724], [3.943, 8.838, 6.319], [2.87, 7.504, 10.288], [4.949, 4.838, 6.325], [10.326, 4.618, 9.746], [9.481, 3.463, 7.423], [6.614, 1.457, 5.527], [8.233, 0.871, 7.505], [0.058, 4.29, 5.137], [7.228, 9.923, 9.431], [5.082, 5.752, 13.371], [3.953, 7.907, 9.177], [1.112, 4.947, 7.505], [1.286, 8.006, 5.857], [9.724, 1.612, 10.048], [3.897, 1.946, 9.961], [4.82, 10.1, 5.892], [6.773, 6.34, 7.29], [8.468, 3.348, 11.796], [9.74, 7.997, 9.794], [9.26, 3.594, 5.806], [5.319, 1.043, 6.382], [2.814, 2.883, 9.218], [6.62, 5.98, 15.659], [1.576, 1.507, 12.232], [9.29, 6.03, 7.488], [9.034, 8.709, 5.779], [0.013, 8.662, 5.129], [8.076, 6.075, 6.406], [2.578, 8.879, 5.469], [1.52, 6.485, 5.38], [8.101, 0.973, 5.882], [7.451, 8.589, 11.501], [3.035, 8.046, 15.053], [8.962, 7.886, 11.253], [4.008, 6.822, 15.584], [3.565, 8.89, 7.898], [4.25, 2.17, 5.986], [3.162, 1.637, 12.566], [8.336, 0.744, 12.132], [6.831, 5.468, 23.164], [8.142, 4.931, 17.552], [4.119, 5.705, 23.264], [1.634, 10.099, 17.665], [2.214, 7.401, 13.764], [2.815, 8.857, 18.731], [4.806, 4.268, 15.601], [4.235, 1.802, 23.304], [8.143, 0.353, 23.306], [8.194, 10.408, 18.648], [5.386, 4.699, 18.476], [9.25, 8.816, 19.437], [0.017, 5.725, 18.226], [6.9, 7.395, 22.478], [1.337, 3.661, 21.695], [5.197, 7.418, 23.697], [10.416, 3.585, 23.284], [0.13, 10.341, 19.853], [2.691, 3.889, 20.091], [6.442, 3.99, 17.031], [10.054, 5.86, 15.49], [6.406, 0.56, 17.866], [8.264, 1.39, 20.87], [10.056, 3.071, 15.766], [9.493, 9.175, 23.099], [2.783, 3.231, 17.433], [3.965, 5.663, 19.374], [5.856, 9.886, 16.445], [9.638, 1.425, 19.168], [7.959, 8.153, 23.871], [8.246, 6.278, 21.333], [9.109, 5.204, 22.858], [5.626, 2.051, 21.871], [3.788, 2.403, 15.798], [2.649, 2.211, 22.222], [4.829, 5.492, 21.449], [10.42, 7.342, 20.206], [2.265, 5.117, 22.701], [2.914, 0.094, 23.464], [8.418, 9.108, 21.389], [6.321, 3.973, 21.716], [2.02, 3.068, 15.007], [3.312, 9.587, 21.148], [2.041, 8.591, 16.182], [10.192, 6.864, 23.344], [4.108, 9.032, 22.934], [8.479, 9.874, 13.571], [1.362, 7.176, 18.67], [4.566, 3.752, 23.779], [5.427, 0.112, 23.424], [7.954, 3.392, 22.762], [5.532, 2.974, 12.143], [2.639, 5.88, 17.844], [8.873, 5.552, 19.469], [0.154, 8.641, 17.906], [9.32, 1.897, 22.641], [5.349, 2.176, 17.273], [0.141, 0.447, 23.251], [2.416, 6.699, 20.354], [0.792, 1.5, 15.331], [6.763, 0.212, 21.798], [8.483, 6.727, 16.358], [7.503, 4.132, 20.151], [2.812, 7.445, 23.16], [1.622, 0.315, 21.73], [4.929, 7.435, 19.412], [1.228, 6.922, 21.952], [5.733, 8.866, 21.531], [0.282, 1.959, 21.129], [10.352, 4.991, 21.154], [0.77, 8.891, 22.067], [5.386, 10.378, 19.449], [0.818, 0.835, 13.489], [1.124, 5.532, 12.011], [10.409, 6.895, 13.564], [5.209, 8.428, 10.08], [7.901, 2.157, 17.43], [9.024, 0.761, 15.011], [4.608, 1.663, 11.539], [0.399, 3.05, 18.719], [4.284, 9.004, 19.739], [8.512, 2.272, 15.747], [2.384, 0.992, 19.279], [8.277, 7.336, 18.394], [6.972, 4.21, 12.942], [2.5, 0.772, 16.221], [2.154, 2.67, 18.922], [7.321, 3.297, 15.02], [4.904, 1.157, 14.735], [0.088, 0.857, 17.283], [3.149, 6.361, 12.027], [6.588, 9.74, 13.961], [8.796, 8.118, 14.904], [0.99, 4.525, 16.704]]}, "structure_after_r2SCAN": {"cell_angstrom": [10.5, 10.5, 29.0], "elements": "O O O Si O O Si Si O O O O O O Si O O Si Si O O O Si O O Si Si Si Si O O O Si Si O O O O O O O O O Si O Si O O O O O O Si Si Si O Si O Si O Si O O Si O Si Si O O O O O O O Hf Hf O O O Hf O O O Hf O Hf Hf O O O O Hf O Hf O O Hf O Hf O Hf O O Hf O Hf O O O O O O Hf O O O O Hf Hf Hf O O O O O Hf O Hf O O O Hf Hf Hf O O Hf O Hf O O O O O O O Dy O O O Ge O Ge Ge O O Dy O Ge O O O Dy O O Dy", "tags": "0101010001001100011110011111000000101000011100110011001110000000111100112121111221111222211111112111122221221222211122112221111212112112212211211111111111111111111111", "positions_angstrom": [[1.491, 1.993, 8.751], [2.386, 4.157, 10.206], [9.067, 2.102, 5.246], [5.275, 10.173, 14.648], [9.126, 8.83, 7.403], [3.954, 9.327, 14.237], [10.117, 4.784, 8.127], [3.852, 3.66, 6.414], [1.049, 8.034, 7.47], [5.473, 0.194, 11.421], [8.272, 7.332, 5.403], [5.706, 0.946, 7.972], [7.298, 1.996, 9.846], [0.474, 10.103, 8.743], [5.2, 6.271, 7.029], [8.322, 10.027, 5.208], [3.523, 3.583, 7.975], [0.655, 0.905, 9.61], [5.149, 5.936, 14.702], [0.854, 2.874, 11.759], [9.751, 8.775, 12.218], [2.605, 4.09, 5.502], [10.39, 8.672, 8.406], [1.576, 0.497, 10.874], [8.755, 6.427, 11.869], [8.494, 1.933, 10.991], [6.232, 9.476, 10.653], [0.887, 4.27, 10.919], [1.323, 4.971, 5.877], [8.034, 4.657, 5.599], [4.728, 7.453, 6.023], [4.507, 6.543, 8.476], [7.152, 0.854, 8.724], [3.943, 8.838, 6.319], [2.782, 7.481, 10.2], [4.949, 4.838, 6.325], [10.301, 4.594, 9.734], [9.481, 3.463, 7.423], [6.614, 1.457, 5.527], [8.233, 0.871, 7.505], [0.058, 4.29, 5.137], [7.184, 9.924, 9.428], [5.12, 5.924, 13.082], [3.914, 7.906, 9.157], [1.112, 4.947, 7.505], [1.286, 8.006, 5.857], [9.756, 1.526, 10.05], [3.907, 1.977, 9.952], [4.82, 10.1, 5.892], [6.773, 6.34, 7.29], [8.579, 3.352, 11.715], [9.694, 7.954, 9.735], [9.26, 3.594, 5.806], [5.319, 1.043, 6.382], [2.813, 2.886, 9.208], [6.677, 6.051, 15.35], [1.657, 1.485, 12.14], [9.29, 6.03, 7.488], [9.034, 8.709, 5.779], [0.013, 8.662, 5.129], [8.076, 6.075, 6.406], [2.578, 8.879, 5.469], [1.52, 6.485, 5.38], [8.101, 0.973, 5.882], [7.363, 8.579, 11.459], [3.052, 8.105, 14.802], [8.856, 7.882, 11.151], [4.146, 7.007, 15.356], [3.565, 8.89, 7.898], [4.25, 2.17, 5.986], [3.212, 1.749, 12.543], [8.261, 0.748, 12.053], [6.736, 5.644, 22.73], [8.124, 5.001, 17.252], [4.024, 5.882, 22.83], [1.642, 10.286, 17.326], [2.281, 7.357, 13.549], [2.83, 9.052, 18.341], [4.774, 4.408, 15.247], [4.14, 1.979, 22.869], [8.048, 0.53, 22.872], [8.167, 10.583, 18.23], [5.317, 4.842, 18.11], [9.181, 8.993, 19.023], [-0.158, 6.111, 17.561], [6.805, 7.572, 22.044], [1.242, 3.838, 21.261], [5.102, 7.594, 23.263], [10.322, 3.762, 22.849], [0.039, 10.536, 19.531], [2.65, 4.079, 19.697], [6.407, 4.12, 16.689], [10.016, 5.817, 15.024], [6.348, 0.732, 17.522], [8.158, 1.568, 20.448], [9.992, 3.198, 15.433], [9.398, 9.352, 22.665], [2.76, 3.332, 17.027], [3.904, 5.849, 18.961], [5.665, 9.981, 16.25], [9.584, 1.621, 18.786], [7.864, 8.33, 23.436], [8.151, 6.455, 20.899], [9.014, 5.381, 22.424], [5.531, 2.228, 21.436], [3.783, 2.526, 15.378], [2.554, 2.388, 21.788], [4.734, 5.669, 21.015], [10.363, 7.478, 19.74], [2.17, 5.294, 22.267], [2.819, 0.271, 23.029], [8.323, 9.285, 20.955], [6.226, 4.15, 21.282], [1.967, 3.187, 14.654], [3.232, 9.763, 20.728], [2.001, 8.571, 15.934], [10.097, 7.041, 22.91], [4.013, 9.208, 22.499], [8.441, 9.858, 13.457], [1.322, 7.382, 18.19], [4.471, 3.929, 23.344], [5.332, 0.289, 22.99], [7.859, 3.569, 22.328], [5.576, 3.157, 11.992], [2.538, 5.985, 17.451], [8.838, 5.722, 19.092], [0.108, 8.911, 17.544], [9.225, 2.074, 22.206], [5.289, 2.324, 16.904], [0.046, 0.624, 22.817], [2.338, 6.899, 19.909], [0.749, 1.645, 15.049], [6.668, 0.389, 21.364], [8.614, 6.75, 16.103], [7.446, 4.305, 19.763], [2.717, 7.622, 22.725], [1.527, 0.492, 21.296], [4.898, 7.606, 18.992], [1.134, 7.099, 21.518], [5.638, 9.043, 21.096], [0.166, 2.17, 20.7], [10.272, 5.177, 20.717], [0.676, 9.068, 21.632], [5.375, 10.601, 19.152], [0.844, 0.753, 13.324], [1.082, 5.499, 11.954], [10.508, 6.987, 13.324], [5.116, 8.461, 10.109], [7.838, 2.316, 17.08], [8.981, 0.848, 14.787], [4.677, 1.777, 11.514], [0.354, 3.328, 18.34], [4.286, 9.18, 19.371], [8.456, 2.404, 15.393], [2.292, 1.19, 18.959], [8.181, 7.481, 18.082], [7.114, 4.479, 12.646], [2.498, 0.886, 15.859], [2.108, 2.863, 18.53], [7.288, 3.446, 14.671], [4.998, 1.242, 14.431], [0.106, 1.075, 16.995], [3.167, 6.224, 11.821], [6.56, 9.642, 13.863], [8.927, 8.223, 14.756], [0.953, 4.651, 16.313]]}, "notes_on_the_results": {"known_limit": "Where our DFT code holds a lanthanide's 4f shell in the core, it uses pslibrary's PAW files with an added f projector. That projector was set by agreement with VASP, so a repeat in VASP isn't wholly independent. "}, "run_times": ["melt and quench of 2 cells with the learned potential PET-MAD, 64 runs (166 atoms): 1,964 to 5,375 s each on 4 vCPUs (AMD EPYC, Intel Xeon).", "r²SCAN relaxation in our DFT code, 128 runs (166 atoms): 105 to 1,311 s each on 16 vCPUs (AMD EPYC, Intel Xeon).", "HSE06 single point in our DFT code, 4 runs (166 atoms): 472 to 553 s each on 16 vCPUs (AMD EPYC)."]}